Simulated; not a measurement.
{"formula": "MgHgSn2P4", "space_group": "I-4", "property": "point defect", "of": {"defect": "Li on Mg's site"}, "method": {"name": "r²SCAN+rVV10 supercell at one k-point, searched from several starting structures in PBEsol, corrected for its size, and set against HSE06's band edges", "program": "VASP 6.6.1, with our DFT code for the band edges and the permittivity, and pydefect 0.10.1 for the correction", "known_error": "Twenty-four acceptors' levels were 0.26 eV from measured ones on average, and mostly too deep; formation energies were 0.5 eV off for Schottky and Frenkel pairs, nearly all in halides, and a like calculation of neutral oxygen vacancies was 0.8 eV off."}, "notes": ["Charges from +1 to −1 were calculated, in a supercell of 48 atoms whose images lie 10.9 Å apart. There, at one mean-value k-point, away from Γ, VASP relaxed ten defect structures with PBEsol, and then, with r²SCAN+rVV10, the best at each charge that the defect held. A relaxation stops, often at its first step in the second functional, once it is predicted to gain under 4 meV more in the first or 8 meV in the second, and that gain is counted. One that runs out of steps may have up to 50 meV left. The size correction (after Kumagai and Oba) uses a static permittivity of 13.6 to 13.9 by axis.", "Only the nearest neighbours are listed, so longer bonds may be left out.", "The remaining notes are on the crystal's structure and ground state.", "Without spin–orbit coupling, a narrow gap in r²SCAN+rVV10 of a compound of Sb, Te, Hg or Tl can be too wide as well as too narrow."], "caution": "Some of these results are doubtful; see the notes after them.", "structure": {"cell": {"a": 5.889, "c": 11.505}, "sites": [["Mg", "2a", 0, 0, 0], ["Hg", "2c", 0, 0.5, 0.25], ["Sn", "2b", 0, 0, 0.5], ["Sn", "2d", 0, 0.5, 0.75], ["P", "8g", 0.2457, 0.2527, 0.6237]], "relaxed_in": "r²SCAN+rVV10", "starting_structure": "a calculated one from the Open Quantum Materials Database"}, "values": {"host_band_gap_eV": 1.35, "stable_charges": [0, -1], "transition_levels": [{"charges": "0/-1", "above_valence_band_eV": 0.03, "below_conduction_band_eV": 1.32, "kind": "shallow acceptor"}], "formation_energy_with_fermi_level_at_valence_band_top_eV": {"0": 1.15, "-1": 1.18}, "formation_energy_with_fermi_level_in_mid_gap_eV": 0.51, "growth_for_these_energies": {"favours_the_defect": "most", "chemical_potentials_from_elements_at_0_K_eV": {"Li": -1.13, "Mg": -1.48}, "in_equilibrium_with": ["the phases into which the crystal would decompose, in its place", "elemental Sn", "solid MgP₄ from the Materials Project", "solid LiP₂ (structure by analogy)", "solid SnP from our own calculations"]}}, "ground_state": {"method": "r²SCAN+rVV10", "program": "our DFT code", "energy_above_hull_meV_per_atom": 43, "magnetic_order": "none"}, "notes_on_the_results": {"notes": ["Aligned by the mean electrostatic potential, HSE06's valence-band top lies 0.23 eV below r²SCAN+rVV10's, and its conduction-band bottom 0.13 eV above r²SCAN+rVV10's, whose gap is 0.98 eV with the supercell's settings. These values leave out spin–orbit coupling, which narrows the ground state's gap by 0.02 eV. Unless it is said below, a deep level stays put while those edges move, so its depth changes by that edge's shift.", "The level (0/−1) is shallow: no deeper state of its hole was found by a search that began in PBEsol, and a hydrogen-like model with a calculated band mass of 0.44 free-electron masses binds it by roughly 0.031 eV.", "At a charge of −1, it has 4 P at 2.43 Å, where Mg had 4 P at 2.53 Å.", "These energies put the crystal 43 meV per atom above its competing phases of other formulas, so it is taken as level with them, which narrows the chemical potentials' range or fixes them.", "These numbers aren't settled, and are only for information. With the Fermi level at the valence-band top, the formation energy came out at 2.33 eV at a charge of +1.", "With the Fermi level less than 0.17 eV below the conduction-band bottom its energy is below zero, so it would form until it had pushed the Fermi level back."]}, "run_times": {"this_property": ["Our DFT code, r²SCAN single point, 2 runs (8 atoms): 6 s (4×4×4 k-mesh) and 10 s (200 k-points) on 4 vCPUs (AMD EPYC).", "Our DFT code, r²SCAN single point with band energies, 2 runs (8 atoms, 4×4×4 k-mesh): 6 s (bands at 18 k-points) and 11 s (bands at 62 k-points) on 4 vCPUs (AMD EPYC).", "Our DFT code, HSE06 single point with band energies (8 atoms, 75 k-points, bands at 2 k-points): 27 s on 16 vCPUs (AMD EPYC 9R45).", "Our DFT code, r²SCAN single point with band energies (8 atoms, 5×5×5 k-mesh, bands at 4 k-points): 28 s on 4 vCPUs (AMD EPYC 7R43).", "Our DFT code, r²SCAN DFPT Γ-point phonons, permittivity and Born charges with their ground state (8 atoms, 128 k-points, 9×9×9 k-mesh for the density and further k-points of its own for the field's response): 85 s on 16 vCPUs (Intel Xeon).", "pydefect, finite-size charge corrections, 9 runs: 2 to 3 s each on 4 vCPUs (AMD EPYC), summing to 21 s.", "Its runs, timed or not, include those on the perfect crystal, and any on an element, but not those behind its hull of competing phases."]}}